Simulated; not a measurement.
{"material": "amorphous SiO₂/largely crystalline HfO₂ with an oxide layer of 50% In and 50% Li", "family": "dipole layers between amorphous silica and largely crystalline hafnia", "design": {"dopant": "Li", "codopant": "In", "share": 50}, "added_cations_1e14_per_cm2": {"In": 3.63, "Li": 3.63}, "method": "Learned potentials made this structure. NEP89 quenched the two films, and PET-MAD relaxed them, and then, with every mass set to 25 u, melted the middle of the stack at 5000 K, held it at 3200 K for 4.5 ps, cooled it to 1400 K in 9 ps and then to 100 K, and relaxed it. r²SCAN at 500 eV (PAW, Γ point, dipole correction) then relaxed it for up to 12 steps, towards 0.12 eV/Å. Atoms tagged 0 stayed where the potentials put them, and those tagged 2 moved as one body. The undoped stacks' and crystalline oxides' values were calculated beforehand in the DFT code, with the same PAW files. A threshold shift is the vacuum step of a blank, which is the same stack with a layer of HfO₂, less this stack's.", "check_against_measurements": "This method missed its check: for six elements, differences between mean shifts were 0.32 V off, where 0.25 was allowed and predicting no change gives 0.44. That supports a large change's direction, and not its size. The other quantities are unchecked. No measured shift was compared for In. No measured shift was compared for Li.", "limits": "There is no silicon channel, gate metal or fixed charge, and the layer was put at the interface by hand. The potentials have no explicit long-range electrostatics. PET-MAD's energies favour large dipoles more than r²SCAN's do, so it probably exaggerates differences between layers. The slab's free faces can set its gap. The melt's height is fixed by an assumed volume for each oxide, which the added thickness mostly repeats.", "note": "This is one small glass. Its step scatters from glass to glass by 0.6 to 1.2 V, depending on the layer, so only the mean of many is a prediction. A state's shares are as the DFT code divides it among the atoms, and another division would give other shares.", "zero_of_the_shifts": "The blank only adds HfO₂ to HfO₂, which should shift nothing, yet its vacuum step lies 0.26 ± 0.05 V from that of the stack with no layer, for an unknown cause. So the zero of these shifts is unsure by about that much, and those from the blank were mostly more negative than the measured ones.", "threshold_shift_of_all_cells_V": {"mean": -0.662, "standard_error": 0.074, "cells": 127, "mean_from_the_stack_with_no_layer": -0.394}, "r2SCAN": {"vacuum_step_hafnia_less_silica_eV": 0.028, "slab_gap_eV": 2.115, "highest_filled_state_shares": {"O": 0.94, "Si": 0.0, "Hf": 0.03, "In": 0.01, "Li": 0.01}, "lowest_empty_state_shares": {"O": 0.45, "Si": 0.06, "Hf": 0.0, "In": 0.48, "Li": 0.0}, "threshold_shift_V": -1.853, "largest_force_left_eV_per_angstrom": 0.098, "dopants": {"In": {"effective_coordination_number": 4.58, "oxygen_bond_angstrom": 2.132, "share_of_its_oxygens_on_Si": 0.39, "share_of_its_oxygens_on_Hf": 0.67}, "Li": {"effective_coordination_number": 3.1, "oxygen_bond_angstrom": 1.978, "share_of_its_oxygens_on_Si": 0.55, "share_of_its_oxygens_on_Hf": 0.91}}, "Si_O_Si_bridges": 41, "oxygens_on_one_Si": 14, "O_O_bonds": 0}, "structure_from_the_learned_potentials": {"cell_angstrom": [10.5, 10.5, 28.0], "elements": "O Si O O O O O O Si Si O O O Si O O O Si O O Si O O O Si Si O Si Si Si Si O O O O O O Si Si O Si O Si O O O O O Si Si O O O Si O O O Si O O Si O Si O O Si Si O O O O O Hf O O O Hf O O O O O O O O O Hf O Hf O O O O O O O Hf O O O O O Hf O Hf O O O Hf O Hf Hf Hf O O O Hf O Hf Hf O O O Hf Hf O Hf O Hf O O Hf O O O Hf O Hf Hf Hf O Hf O O O O In In In O Li Li O O In Li O Li O O", "tags": "1100001100011111010100011011000110001000100101011100010010010101011010002121112222112222121221221112211112122222121211112112212221221111121221111111111111111111", "positions_angstrom": [[9.304, 3.302, 12.294], [0.703, 1.206, 9.252], [7.84, 9.416, 5.627], [8.157, 5.403, 7.416], [1.144, 0.239, 5.874], [3.814, 4.537, 5.614], [6.991, 8.598, 10.127], [6.559, 0.826, 9.751], [5.002, 1.686, 6.149], [2.759, 5.348, 6.577], [5.724, 2.92, 5.403], [3.899, 1.225, 14.296], [5.279, 3.102, 10.236], [3.056, 10.386, 14.065], [6.707, 7.698, 16.862], [4.702, 7.866, 12.164], [7.448, 3.324, 8.925], [10.15, 3.751, 10.969], [1.737, 1.59, 7.996], [1.502, 0.108, 14.454], [8.158, 5.497, 5.788], [0.932, 2.723, 5.676], [3.029, 6.828, 5.995], [9.312, 4.72, 9.906], [0.965, 9.259, 11.003], [9.995, 9.21, 8.679], [10.19, 8.622, 10.169], [9.697, 2.672, 13.804], [6.322, 9.556, 6.193], [4.019, 7.942, 6.611], [8.679, 4.283, 8.466], [5.093, 5.703, 10.003], [2.318, 8.339, 10.9], [1.177, 5.092, 6.476], [6.14, 9.698, 7.811], [0.122, 8.522, 5.631], [9.762, 1.059, 13.555], [4.744, 5.787, 8.473], [5.435, 4.437, 5.858], [9.903, 0.354, 8.729], [5.105, 4.433, 11.186], [5.652, 0.36, 5.532], [0.051, 3.935, 6.253], [3.635, 4.493, 11.826], [9.838, 3.474, 7.648], [6.447, 9.805, 15.241], [8.956, 8.503, 7.667], [1.39, 0.205, 10.34], [0.04, 10.182, 13.864], [6.191, 2.285, 9.112], [4.578, 7.365, 8.047], [5.369, 8.294, 5.779], [9.338, 4.465, 5.3], [3.771, 8.942, 11.398], [8.583, 6.984, 5.388], [2.973, 9.179, 6.52], [0.196, 2.496, 10.072], [1.333, 9.26, 6.477], [5.412, 1.902, 7.694], [4.444, 4.692, 17.023], [9.041, 8.372, 6.045], [4.57, 9.598, 10.116], [1.845, 1.586, 6.376], [8.569, 6.133, 15.326], [5.596, 4.886, 7.42], [4.669, 4.553, 15.377], [6.072, 9.773, 9.456], [3.397, 1.702, 5.966], [0.375, 9.384, 12.486], [3.217, 5.222, 8.159], [0.969, 8.95, 8.034], [6.674, 5.241, 5.159], [6.654, 7.814, 22.414], [0.69, 3.314, 14.108], [0.11, 6.076, 22.788], [1.785, 1.172, 17.567], [5.551, 1.242, 15.388], [9.812, 2.556, 19.015], [2.552, 9.572, 22.835], [5.356, 9.563, 22.784], [2.87, 4.316, 21.011], [0.151, 4.327, 20.825], [9.726, 9.198, 14.855], [6.79, 9.651, 18.459], [2.552, 6.066, 22.829], [8.126, 0.817, 21.024], [6.652, 0.815, 22.411], [7.798, 9.568, 22.841], [0.293, 4.471, 18.746], [0.157, 0.818, 20.828], [3.557, 9.267, 15.16], [0.102, 2.579, 22.779], [2.876, 0.817, 21.02], [9.214, 7.992, 17.212], [5.407, 7.808, 20.826], [8.129, 7.821, 21.03], [2.786, 5.995, 17.665], [4.332, 9.65, 19.154], [1.891, 4.12, 17.594], [5.4, 4.313, 20.818], [2.546, 2.571, 22.83], [9.35, 0.685, 17.143], [5.726, 0.962, 18.718], [4.498, 0.913, 17.033], [8.412, 2.686, 17.276], [0.159, 7.833, 20.835], [3.144, 4.304, 14.852], [8.123, 4.323, 21.018], [3.99, 6.066, 21.301], [7.793, 2.568, 22.83], [9.241, 6.071, 21.314], [1.402, 4.32, 22.408], [1.929, 4.707, 13.272], [5.405, 0.81, 20.823], [9.538, 9.51, 19.271], [5.355, 6.059, 22.78], [5.543, 7.86, 18.666], [6.979, 1.218, 16.855], [0.183, 7.805, 18.664], [7.926, 9.62, 16.774], [5.351, 2.566, 22.777], [1.193, 7.042, 16.842], [4.027, 7.754, 17.24], [1.408, 7.821, 22.418], [1.403, 0.82, 22.413], [7.072, 4.317, 17.071], [3.992, 9.567, 21.307], [7.798, 6.064, 22.839], [9.236, 2.572, 21.305], [6.704, 6.134, 18.87], [0.108, 9.579, 22.799], [3.987, 2.567, 21.3], [4.391, 2.608, 19.166], [3.32, 10.021, 12.514], [5.616, 3.262, 15.05], [8.152, 6.093, 17.294], [9.419, 6.075, 19.109], [6.648, 4.316, 22.406], [0.214, 0.596, 18.636], [9.245, 9.572, 21.319], [2.877, 7.819, 21.023], [5.708, 4.33, 18.683], [1.44, 9.335, 18.519], [4.204, 6.046, 19.193], [1.491, 6.163, 19.175], [9.574, 4.408, 17.197], [3.032, 9.866, 17.354], [10.342, 7.177, 15.191], [6.332, 7.058, 11.28], [0.975, 4.543, 11.423], [7.511, 4.546, 14.816], [2.394, 4.706, 10.25], [1.154, 6.324, 13.839], [5.266, 5.952, 14.809], [5.216, 7.946, 15.358], [2.996, 2.51, 17.949], [6.374, 5.092, 11.964], [1.688, 3.152, 15.834], [8.653, 2.921, 15.015], [6.986, 2.618, 18.913]]}, "structure_after_r2SCAN": {"cell_angstrom": [10.5, 10.5, 28.0], "elements": "O Si O O O O O O Si Si O O O Si O O O Si O O Si O O O Si Si O Si Si Si Si O O O O O O Si Si O Si O Si O O O O O Si Si O O O Si O O O Si O O Si O Si O O Si Si O O O O O Hf O O O Hf O O O O O O O O O Hf O Hf O O O O O O O Hf O O O O O Hf O Hf O O O Hf O Hf Hf Hf O O O Hf O Hf Hf O O O Hf Hf O Hf O Hf O O Hf O O O Hf O Hf Hf Hf O Hf O O O O In In In O Li Li O O In Li O Li O O", "tags": "1100001100011111010100011011000110001000100101011100010010010101011010002121112222112222121221221112211112122222121211112112212221221111121221111111111111111111", "positions_angstrom": [[9.529, 3.725, 12.193], [0.678, 1.265, 9.233], [7.84, 9.416, 5.627], [8.157, 5.403, 7.416], [1.144, 0.239, 5.874], [3.814, 4.537, 5.614], [7.002, 8.581, 10.182], [6.659, 0.809, 9.72], [5.002, 1.686, 6.149], [2.759, 5.348, 6.577], [5.724, 2.92, 5.403], [4.406, 1.708, 13.85], [5.309, 3.067, 10.183], [3.467, 10.917, 13.735], [7.272, 8.317, 16.408], [4.761, 8.107, 12.166], [7.448, 3.324, 8.925], [10.336, 3.99, 10.82], [1.737, 1.59, 7.996], [1.91, 0.665, 14.154], [8.158, 5.497, 5.788], [0.932, 2.723, 5.676], [3.029, 6.828, 5.995], [9.366, 4.85, 9.806], [1.051, 9.358, 10.964], [9.995, 9.21, 8.679], [10.248, 8.694, 10.195], [10.066, 3.094, 13.616], [6.322, 9.556, 6.193], [4.019, 7.942, 6.611], [8.679, 4.283, 8.466], [5.251, 5.724, 9.95], [2.406, 8.469, 10.872], [1.177, 5.092, 6.476], [6.14, 9.698, 7.811], [0.122, 8.522, 5.631], [10.118, 1.498, 13.284], [4.744, 5.787, 8.473], [5.435, 4.437, 5.858], [9.903, 0.354, 8.729], [5.244, 4.434, 11.082], [5.652, 0.36, 5.532], [0.051, 3.935, 6.253], [3.75, 4.535, 11.624], [9.838, 3.474, 7.648], [6.96, 10.409, 14.798], [8.956, 8.503, 7.667], [1.421, 0.302, 10.292], [0.427, 10.677, 13.693], [6.227, 2.245, 9.092], [4.578, 7.365, 8.047], [5.369, 8.294, 5.779], [9.338, 4.465, 5.3], [3.851, 9.122, 11.296], [8.583, 6.984, 5.388], [2.973, 9.179, 6.52], [0.244, 2.607, 10.019], [1.333, 9.26, 6.477], [5.412, 1.902, 7.694], [5.043, 5.383, 16.528], [9.041, 8.372, 6.045], [4.604, 9.638, 9.952], [1.845, 1.586, 6.376], [9.061, 6.703, 14.914], [5.596, 4.886, 7.42], [5.208, 5.204, 14.887], [6.146, 9.752, 9.447], [3.397, 1.702, 5.966], [0.596, 9.612, 12.478], [3.217, 5.222, 8.159], [0.969, 8.95, 8.034], [6.674, 5.241, 5.159], [7.331, 8.451, 21.979], [1.069, 3.686, 13.922], [0.787, 6.712, 22.353], [2.321, 1.863, 17.061], [6.089, 1.846, 14.956], [10.437, 3.186, 18.618], [3.229, 10.208, 22.4], [6.034, 10.2, 22.349], [3.548, 4.953, 20.576], [0.828, 4.964, 20.389], [10.113, 9.793, 14.763], [7.393, 10.242, 18.056], [3.23, 6.703, 22.394], [8.804, 1.454, 20.588], [7.33, 1.451, 21.976], [8.476, 10.205, 22.406], [0.909, 5.094, 18.318], [0.835, 1.455, 20.392], [4.004, 9.823, 14.818], [0.78, 3.216, 22.343], [3.554, 1.453, 20.585], [9.739, 8.553, 16.895], [6.085, 8.445, 20.391], [8.806, 8.458, 20.595], [3.377, 6.616, 17.212], [4.94, 10.292, 18.705], [2.496, 4.726, 17.169], [6.077, 4.95, 20.383], [3.224, 3.207, 22.395], [9.897, 1.322, 16.769], [6.317, 1.559, 18.278], [5.032, 1.553, 16.595], [8.955, 3.27, 16.953], [0.836, 8.469, 20.4], [3.664, 5.054, 14.397], [8.8, 4.959, 20.583], [4.668, 6.702, 20.866], [8.471, 3.205, 22.394], [9.918, 6.708, 20.879], [2.08, 4.957, 21.973], [2.217, 5.085, 13.006], [6.083, 1.447, 20.388], [10.177, 10.145, 18.84], [6.033, 6.696, 22.345], [6.162, 8.48, 18.235], [7.503, 1.794, 16.447], [0.79, 8.434, 18.245], [8.496, 10.208, 16.331], [6.029, 3.203, 22.342], [1.759, 7.659, 16.389], [4.617, 8.361, 16.826], [2.086, 8.458, 21.983], [2.081, 1.457, 21.977], [7.62, 4.916, 16.659], [4.67, 10.204, 20.871], [8.476, 6.701, 22.404], [9.914, 3.208, 20.869], [7.319, 6.76, 18.445], [0.786, 10.216, 22.364], [4.664, 3.204, 20.865], [5.002, 3.25, 18.711], [3.519, 10.399, 12.215], [6.095, 3.862, 14.608], [8.738, 6.68, 16.918], [10.059, 6.687, 18.692], [7.326, 4.952, 21.971], [0.806, 1.236, 18.216], [9.922, 10.208, 20.883], [3.554, 8.456, 20.588], [6.274, 4.961, 18.244], [2.029, 9.99, 18.051], [4.826, 6.644, 18.742], [2.117, 6.801, 18.727], [10.14, 4.998, 16.794], [3.625, 10.484, 16.928], [10.84, 7.714, 14.816], [6.356, 7.082, 11.486], [1.192, 4.768, 11.143], [7.994, 5.059, 14.584], [2.594, 4.365, 10.058], [1.467, 6.773, 13.391], [5.905, 6.569, 14.267], [5.743, 8.555, 14.948], [3.625, 3.146, 17.492], [6.496, 5.048, 11.895], [2.012, 3.316, 15.728], [9.031, 3.385, 14.793], [7.577, 3.22, 18.522]]}, "run_times": ["melt and quench of 2 cells with the learned potential PET-MAD, 64 runs (160 atoms): 4,083 to 8,524 s each on 4 vCPUs (AMD EPYC).", "r²SCAN relaxation, 127 runs (160 atoms): 105 to 904 s each on 16 vCPUs (AMD EPYC, Intel Xeon).", "HSE06 single point, 4 runs (160 atoms): 442 to 1,433 s each on 16 vCPUs (AMD EPYC, Intel Xeon)."]}